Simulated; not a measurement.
{"formula": "GaF3", "space_group": "R-3c", "property": "point defect", "of": {"defect": "Sn on Ga's site"}, "method": {"name": "HSE06 supercell at one k-point, with the atoms held where r²SCAN left them after a search in PBEsol, and corrected for its size", "program": "VASP 6.6.1, with our DFT code for the band gap and the permittivities, and pydefect 0.10.1 for the correction"}, "notes": ["Charges from +1 to −1 were calculated, in a supercell of 64 atoms whose images lie 9.9 Å apart. There, at one mean-value k-point, away from Γ, VASP relaxed nine defect structures with PBEsol, and then, with r²SCAN, the best at each charge that the defect held. A relaxation stops, often at its first step in the second functional, once it is predicted to gain under 4 meV more in the first or 8 meV in the second, and that gain is counted. One that runs out of steps may have up to 50 meV left. The size correction (after Kumagai and Oba) uses a static permittivity of 5.8 to 6.6 by axis.", "Only the nearest neighbours are listed, so longer bonds may be left out.", "The remaining notes are on the crystal's structure and ground state.", "The gap of a halide in r²SCAN is typically 25 to 35% too narrow, by our tests."], "caution": "Some of these results are doubtful; see the notes after them.", "structure": {"cell": {"a": 4.936, "c": 13.1}, "sites": [["Ga", "6b", 0, 0, 0], ["F", "18e", 0.3805, 0, 0.25]], "relaxed_in": "r²SCAN", "starting_structure": "a measured one from the Crystallography Open Database"}, "values": {"host_band_gap_eV": 7.75, "stable_charges": [1, 0, -1], "transition_levels": [{"charges": "+1/0", "above_valence_band_eV": 6.48, "below_conduction_band_eV": 1.27}, {"charges": "0/-1", "above_valence_band_eV": 6.55, "below_conduction_band_eV": 1.2}]}, "ground_state": {"method": "r²SCAN", "program": "our DFT code", "energy_above_hull_meV_per_atom": 0, "magnetic_order": "none"}, "notes_on_the_results": {"notes": ["VASP then ran HSE06 on three of the defect's structures and on the perfect cell, with the atoms held. Those are the states that were stable in r²SCAN or might become so, and the hybrid hasn't tested any other charge. The valence-band top is the perfect cell's highest level, moved by r²SCAN's step from its k-point to the true top, and the gap of 7.7 eV is HSE06's by our DFT code.", "As the Fermi level rises through the gap, the defect's charge goes from +1 to 0, then −1. (+1/0) lies 6.48 eV above the valence-band top and 1.27 eV below the conduction-band bottom. (0/−1) lies 6.55 eV above the valence-band top and 1.20 eV below the conduction-band bottom.", "Counting from the valence-band top, the study from r²SCAN's energies, in the same gap, has (+1/0) at 6.45 eV; (0/−1) at 6.59 eV.", "At a charge of +1, it has 6 F at 1.98 Å, where Ga had 6 F at 1.89 Å. At a charge of 0, with one unpaired electron and 52% of the atoms' spin on one Sn, it has 6 F at 2.11 Å, where Ga had 6 F at 1.89 Å. At a charge of −1, it has 6 F at 2.26 to 2.30 Å, where Ga had 6 F at 1.89 Å.", "The charge 0 is stable by only 0.03 eV, which is within this method's error, so it may not be stable at all. HSE06 often makes so wide a gap too narrow, by a few tenths of an eV or, in the widest, by over 2 eV, so levels may lie further from one edge or both than is given, and one just inside the true gap may be missed."], "on_the_method": {"known_error": "Twenty donors' levels were 0.13 eV from measured ones on average, but the eight deeper than 0.1 eV were 0.3 off and the worst 1.2."}}, "run_times": {"this_property": ["Our DFT code, r²SCAN single point (8 atoms, 100 k-points): 3 s on 4 vCPUs (AMD EPYC 9R45).", "Our DFT code, HSE06 single point with band energies (8 atoms, 4×4×4 k-mesh, bands at 2 k-points): 14 s on 16 vCPUs (Intel Xeon).", "Our DFT code, r²SCAN single point with band energies (8 atoms, 6×6×6 k-mesh, bands at 4 k-points): 5 s on 4 vCPUs (Intel Xeon).", "Our DFT code, r²SCAN DFPT Γ-point phonons, permittivity and Born charges with their ground state (8 atoms, 100 k-points, further k-points of its own for the field's response): 25 s on 4 vCPUs (AMD EPYC).", "pydefect, finite-size charge corrections, 10 runs: 2 to 3 s each on 4 vCPUs, summing to 21 s.", "Its runs, timed or not, include those on the perfect crystal, and the semilocal search for the defect's structures."]}}